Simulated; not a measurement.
{"material": "amorphous Si₂₈Ga₁₀Se₆₂", "family": "selector and phase-change alloys", "design": {"base": "Se", "second": "Si", "second_percent": 28, "third": "Ga", "third_percent": 10, "fourth": null, "fourth_percent": 0}, "nominal_atomic_percent": {"Ga": 10.0, "Se": 62.0, "Si": 28.0}, "method": "One cell of this glass, which learned potentials quenched from the melt and DFT then relaxed. One cell's values scatter about the glass's. The melts were cooled under a load, which was chosen to bring six trial glasses near their measured densities. So fast a quench leaves more disorder than a real glass has, and the composition may really crystallise or unmix. VASP then calculated the cells in r²SCAN+rVV10 at one k-point, without spin. A cell counts as relaxed if no force is over 0.15 eV/Å. A learned potential proposes how the ions follow a strain or a field, and directions in which it slides are pinned. That can leave one cell's modulus a fifth too high. The moduli are Voigt's averages, an upper bound. Neighbours are counted within 0.4 Å of the sum of their covalent radii but not across four-membered rings, and their means are over the atoms. The mean bond length averages each kind of bond's median. The formation energy is from the elements' crystals and molecules, whose runs had their own cutoff and k-meshes, with no correction. The electrons' responses are plain r²SCAN's. The spectrum is of independent electrons on a finer mesh, with the empty bands raised by HSE06's shift. Tauc's line is fitted where α is 100,000 to 400,000 per cm. The index is at 1550 nm, from that spectrum alone. The index leaves out the defects' absorption, below the Tauc gap or under 0.25 eV in r²SCAN. A nearly gapless cell's index can be a fifth from the others'.", "check_against_measurements": {"summary": "Against measurements on chalcogenide films and glasses, this method's mean error, and its root-mean-square error in a change, were: density 3% low and 4% (32 cases, and 1 with no value); Young's modulus 14% low and 20% (32 cases); index 7% high and 11% (18 cases); dielectric constant κ 4% high and 24% (8 cases, and 2 with no value); Tauc gap 22% low and 29% (27 cases). Over amorphous materials of all sorts, they were 1% high and 2% for 50 bond lengths, and 1% high and 13% for 53 coordination numbers. Between like materials the Tauc gap did no better than predicting no change. There were too few cases to judge dielectric constant κ. No formation energy or thermal conductivity was compared.", "properties": {"density": {"bar": "met", "least_change_taken_as_resolved": "10%"}, "Young's modulus": {"bar": "missed, with an error in a change of 20%, against a bar of 13% and 44% for predicting no change", "least_change_taken_as_resolved": "22%"}, "refractive index": {"bar": "missed, with an error in a change of 11%, against a bar of 3.5% and 22% for predicting no change", "least_change_taken_as_resolved": "13%"}, "mean bond length": {"bar": "missed, with an error in a change of 2.7% among films, against a bar of 2% and 22% for predicting no change", "least_change_taken_as_resolved": "4%"}, "mean coordination number": {"bar": "missed, with an error in a change of 13% (15% among films), against a bar of 10% and 69% for predicting no change", "least_change_taken_as_resolved": "17%"}}, "failed": {"Tauc gap, between like materials": "an error in a change of 29%, against a bar of 9% and 24% for predicting no change"}}, "atoms_in_the_cell": {"Ga": 10, "Se": 62, "Si": 28}, "density_g_per_cm3": 3.49, "mean_coordination": 2.78, "mean_bond_length_angstrom": 2.341, "formation_energy_ev_per_atom": -0.384, "failures": ["It gave no elastic constants. The learned potential, which proposes the ions' moves, kept sliding into other minima."], "structure_from_the_learned_potential": {"cubic_cell_side_angstrom": 14.414, "positions_angstrom": {"Ga": [[1.71, 6.43, 5.512], [11.648, 13.043, 1.377], [4.879, 12.276, 0.532], [6.969, 7.287, 4.987], [10.204, 1.183, 11.342], [1.995, 13.367, 4.012], [6.19, 3.718, 9.593], [13.287, 13.522, 13.044], [10.11, 0.988, 13.778], [0.574, 9.628, 13.543]], "Se": [[14.072, 10.373, 2.983], [11.481, 13.319, 3.719], [9.227, 3.124, 0.065], [3.887, 11.902, 12.664], [1.278, 9.507, 11.284], [3.238, 11.786, 2.387], [4.981, 3.418, 13.996], [2.396, 3.677, 2.226], [1.501, 3.605, 12.399], [0.429, 0.009, 11.323], [10.728, 6.377, 1.201], [6.501, 3.383, 4.539], [9.276, 9.045, 13.063], [2.541, 8.864, 0.22], [7.021, 5.351, 7.773], [11.425, 12.181, 12.359], [5.469, 2.057, 8.005], [7.208, 5.847, 13.159], [9.517, 11.892, 6.065], [10.113, 2.31, 3.199], [6.188, 11.385, 7.616], [2.354, 0.575, 0.132], [0.779, 12.019, 5.59], [7.342, 11.687, 11.232], [0.434, 0.409, 2.941], [0.394, 12.022, 14.306], [0.469, 3.038, 8.86], [14.185, 6.518, 6.778], [3.988, 1.202, 11.457], [3.702, 5.217, 5.803], [12.673, 9.055, 14.075], [6.733, 10.955, 3.801], [8.487, 8.651, 6.388], [7.896, 7.973, 10.034], [4.382, 5.0, 10.53], [12.513, 0.701, 0.222], [9.083, 2.495, 6.788], [14.241, 5.744, 0.243], [6.009, 14.409, 0.396], [7.889, 2.695, 11.047], [10.898, 6.211, 5.009], [7.768, 6.684, 2.91], [12.262, 9.464, 6.463], [13.314, 12.291, 8.94], [4.589, 7.915, 8.323], [7.719, 14.363, 4.197], [2.059, 0.041, 8.295], [10.34, 5.584, 11.634], [10.332, 10.293, 9.477], [9.29, 13.577, 0.898], [1.427, 7.122, 3.168], [3.708, 9.535, 5.234], [12.071, 2.798, 11.159], [5.035, 8.708, 11.739], [6.462, 10.511, 0.409], [4.126, 13.409, 5.482], [13.564, 3.899, 3.56], [2.08, 2.382, 5.599], [2.876, 11.106, 8.585], [10.304, 9.525, 3.167], [13.059, 0.768, 6.435], [10.356, 14.155, 9.195]], "Si": [[7.56, 10.765, 5.96], [13.015, 11.046, 1.04], [10.309, 9.862, 5.431], [6.926, 3.227, 6.761], [12.755, 7.559, 5.279], [8.389, 2.073, 4.646], [1.843, 1.376, 12.507], [4.439, 1.217, 13.868], [0.69, 1.511, 7.173], [13.52, 1.606, 10.002], [8.699, 9.861, 11.016], [13.688, 8.142, 3.199], [8.697, 7.105, 11.997], [12.617, 0.035, 8.552], [3.136, 9.59, 12.583], [9.674, 0.06, 3.037], [4.4, 9.953, 7.37], [2.397, 12.653, 6.976], [0.618, 5.055, 2.269], [5.885, 10.63, 12.636], [9.969, 7.236, 3.166], [3.781, 3.534, 12.063], [11.367, 12.186, 10.12], [5.337, 6.611, 6.587], [0.975, 2.487, 3.609], [4.542, 11.427, 4.256], [8.723, 4.235, 12.579], [12.815, 7.276, 1.196]]}}, "structure_relaxed_by_dft": {"cubic_cell_side_angstrom": 14.479, "positions_angstrom": {"Ga": [[1.657, 7.335, 6.178], [11.788, 13.099, 1.59], [5.619, 12.425, 0.536], [6.615, 8.144, 4.54], [10.346, 1.152, 11.452], [1.722, 12.794, 3.965], [6.13, 4.918, 9.662], [13.54, 13.456, 13.216], [10.399, 0.827, 13.838], [0.823, 9.702, 13.805]], "Se": [[14.103, 10.295, 3.23], [11.457, 13.733, 3.852], [9.769, 3.086, 14.444], [4.326, 11.847, 12.783], [1.573, 9.66, 11.559], [3.769, 12.244, 2.088], [4.957, 3.529, 14.171], [2.2, 3.645, 2.301], [1.275, 3.417, 12.883], [0.665, 14.292, 11.531], [10.587, 6.632, 1.034], [5.69, 2.861, 4.464], [9.555, 8.889, 12.929], [2.768, 8.85, 0.374], [7.16, 5.521, 6.701], [11.68, 12.109, 12.506], [4.757, 3.135, 8.265], [7.558, 5.597, 12.973], [9.571, 11.952, 6.066], [9.42, 2.32, 3.306], [6.133, 11.458, 7.557], [2.755, 0.382, 0.2], [0.467, 12.089, 6.055], [7.623, 11.528, 11.046], [0.444, 0.322, 3.108], [0.534, 12.063, 0.177], [0.657, 2.976, 9.173], [13.771, 5.978, 6.557], [3.939, 1.519, 11.528], [3.661, 5.695, 5.232], [12.907, 9.224, 14.27], [6.645, 10.732, 3.9], [8.482, 8.69, 6.267], [8.165, 7.804, 9.918], [3.71, 5.523, 11.092], [12.732, 0.553, 0.319], [8.124, 2.079, 6.862], [14.054, 5.705, 0.303], [6.514, 0.126, 14.223], [8.515, 2.609, 10.835], [10.56, 6.233, 4.801], [7.558, 7.016, 2.653], [12.185, 9.282, 6.474], [13.554, 12.285, 9.101], [4.812, 7.969, 8.072], [7.492, 14.024, 4.048], [2.17, 0.068, 8.386], [10.78, 5.516, 11.633], [10.66, 10.271, 9.464], [9.451, 13.55, 0.916], [1.168, 7.029, 3.289], [3.415, 9.778, 5.125], [12.437, 2.537, 11.609], [5.336, 8.597, 11.994], [7.177, 10.623, 0.235], [3.979, 13.486, 5.56], [13.375, 3.713, 3.44], [1.898, 2.726, 5.723], [2.959, 11.139, 8.636], [10.32, 9.66, 3.127], [13.18, 0.845, 6.692], [10.614, 14.147, 9.387]], "Si": [[7.609, 10.824, 6.018], [13.2, 11.078, 1.29], [10.315, 9.885, 5.417], [6.228, 3.396, 6.653], [12.556, 7.297, 5.31], [7.654, 1.751, 4.672], [1.958, 1.29, 12.768], [4.688, 1.301, 13.811], [0.805, 1.582, 7.332], [13.822, 1.492, 10.265], [8.97, 9.704, 10.89], [13.584, 8.04, 3.297], [9.03, 6.922, 11.864], [12.868, 14.455, 8.753], [3.466, 9.61, 12.83], [9.493, 0.062, 3.057], [4.341, 10.009, 7.229], [2.312, 12.698, 7.057], [0.417, 5.026, 2.37], [6.284, 10.587, 12.651], [9.742, 7.416, 3.02], [3.523, 3.833, 12.378], [11.609, 12.152, 10.262], [5.326, 6.802, 6.099], [0.802, 2.423, 3.709], [4.36, 11.652, 4.184], [9.182, 4.036, 12.474], [12.739, 7.318, 1.223]]}}, "run_times": ["melt and quench on a learned NEP in LAMMPS, and an anneal on PET-MAD-S 1.6, 6 runs (100 atoms): 1,290 to 1,922 s each on 4 vCPUs (AMD EPYC).", "r²SCAN+rVV10 relaxation in VASP, 6 runs (100 atoms): 416 to 2,733 s each on 16 vCPUs (AMD EPYC, Intel Xeon).", "r²SCAN response to a field in VASP, 4 runs (100 atoms): 936 to 2,208 s each on 16 vCPUs (AMD EPYC, Intel Xeon).", "r²SCAN+rVV10 force constants in VASP, 4 runs (100 atoms): 393 to 1,090 s each on 16 vCPUs (AMD EPYC, Intel Xeon).", "r²SCAN+rVV10 elastic constants in VASP, 5 runs (100 atoms): 532 to 2,661 s each on 16 vCPUs (AMD EPYC, Intel Xeon).", "HSE06 levels in VASP, 4 runs (100 atoms): 175 to 225 s each on 16 vCPUs (AMD EPYC).", "r²SCAN optical spectrum in VASP, 4 runs (100 atoms): 361 to 814 s each on 16 vCPUs (AMD EPYC, Intel Xeon).", "r²SCAN+rVV10 elastic constants in VASP, with no result: 207 s on 16 vCPUs (Intel Xeon)."]}